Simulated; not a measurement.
{"material": "amorphous SiO₂/largely crystalline HfO₂ with an oxide layer of 75% La and 25% Sm", "family": "dipole layers between amorphous silica and largely crystalline hafnia", "design": {"dopant": "La", "codopant": "Sm", "share": 25}, "added_cations_1e14_per_cm2": {"La": 5.44, "Sm": 1.81}, "method": "Learned potentials made this structure. NEP89 quenched the two films, and PET-MAD relaxed them, and then, with every mass set to 25 u, melted the middle of the stack at 5000 K, held it at 3200 K for 4.5 ps, cooled it to 1400 K in 9 ps and then to 100 K, and relaxed it. r²SCAN in our DFT code at 500 eV (PAW, Γ point, dipole correction) then relaxed it for up to 12 steps, towards 0.12 eV/Å. Atoms tagged 0 stayed where the potentials put them, and those tagged 2 moved as one body. The undoped stacks' and crystalline oxides' values were calculated beforehand in our DFT code, with the same PAW files. A threshold shift is the vacuum step of a blank, which is the same stack with a layer of HfO₂, less this stack's. The learned potential is poor for open 4f shells, so it melted Y in place of Sm, and only the DFT relaxation tells the two apart. There Sm is trivalent, with its 4f electrons held in the core, so their levels are left out of the gap.", "check_against_measurements": "This method missed its check: for six elements, differences between mean shifts were 0.32 V off, where 0.25 was allowed and predicting no change gives 0.44. That supports a large change's direction, and not its size. The other quantities are unchecked. No measured shift was compared for Sm.", "limits": "There is no silicon channel, gate metal or fixed charge, and the layer was put at the interface by hand. The potentials have no explicit long-range electrostatics. PET-MAD's energies favour large dipoles more than r²SCAN's do, so it probably exaggerates differences between layers. The slab's free faces can set its gap. The melt's height is fixed by an assumed volume for each oxide, which the added thickness mostly repeats.", "note": "This is one small glass. Its step scatters from glass to glass by 0.6 to 1.2 V, depending on the layer, so only the mean of many is a prediction. A state's shares are as our DFT code divides it among the atoms, and another division would give other shares.", "caution": "Some of these results are doubtful; see the notes after them.", "zero_of_the_shifts": "The blank only adds HfO₂ to HfO₂, which should shift nothing, yet its vacuum step lies 0.26 ± 0.05 V from that of the stack with no layer, for an unknown cause. So the zero of these shifts is unsure by about that much, and those from the blank were mostly more negative than the measured ones.", "threshold_shift_of_all_cells_V": {"mean": -0.629, "standard_error": 0.072, "cells": 127, "mean_from_the_stack_with_no_layer": -0.373}, "r2SCAN": {"vacuum_step_hafnia_less_silica_eV": 1.207, "slab_gap_eV": 2.964, "highest_filled_state_shares": {"Si": 0.0, "O": 0.95, "Hf": 0.04, "La": 0.0, "Sm": 0.0}, "lowest_empty_state_shares": {"Si": 0.29, "O": 0.66, "Hf": 0.0, "La": 0.0, "Sm": 0.04}, "threshold_shift_V": -2.735, "largest_force_left_eV_per_angstrom": 0.096, "dopants": {"La": {"effective_coordination_number": 5.94, "oxygen_bond_angstrom": 2.423, "share_of_its_oxygens_on_Si": 0.4, "share_of_its_oxygens_on_Hf": 0.8}, "Sm": {"effective_coordination_number": 4.72, "oxygen_bond_angstrom": 2.316, "share_of_its_oxygens_on_Si": 0.73, "share_of_its_oxygens_on_Hf": 0.36}}, "Si_O_Si_bridges": 39, "oxygens_on_one_Si": 17, "O_O_bonds": 0}, "structure_from_the_learned_potentials": {"cell_angstrom": [10.5, 10.5, 30.0], "elements": "Si O O O O O O O O O Si O Si O O Si Si Si O O O O Si O O O O O Si O O Si O O O Si Si O O O O O O O O Si O Si O O Si Si Si O Si Si Si Si O O Si O O Si O O O Si O O Si O O O Hf Hf Hf O O Hf Hf O O O O Hf O O O Hf O O Hf O O O Hf O O Hf Hf Hf O Hf O O O O Hf O Hf O O O Hf Hf O O O O Hf O Hf O Hf O O O O Hf O O O O O O O Hf O O O O Hf Hf O O O La La O O O O O La O Sm Sm O La La O O La", "tags": "10111111100010110000100100100100111111000100100010111111100011001100011121121111111122221112121212122121122122222111212221212212122211211121122211111111111111111111", "positions_angstrom": [[6.731, 3.785, 12.603], [1.604, 3.578, 8.893], [9.101, 1.534, 9.949], [0.864, 0.488, 10.85], [7.432, 4.503, 11.3], [8.31, 9.588, 10.074], [0.191, 2.018, 16.766], [0.79, 6.311, 9.088], [3.323, 1.591, 11.345], [5.848, 6.997, 9.256], [1.526, 3.075, 7.36], [8.261, 9.441, 5.629], [1.798, 2.227, 16.717], [1.726, 1.472, 7.295], [9.376, 5.834, 12.259], [9.459, 6.183, 15.646], [8.939, 3.014, 6.275], [4.393, 4.19, 7.302], [9.164, 0.213, 7.752], [5.529, 4.785, 6.244], [9.03, 0.76, 15.098], [5.599, 0.946, 6.458], [9.341, 0.075, 6.134], [9.166, 0.257, 12.23], [7.541, 5.536, 7.813], [2.897, 3.779, 6.696], [5.681, 2.817, 11.82], [0.413, 10.182, 5.872], [8.28, 0.438, 9.072], [0.277, 7.99, 11.855], [4.138, 5.215, 8.535], [7.196, 8.347, 6.261], [9.811, 4.406, 10.017], [6.6, 10.268, 12.284], [2.327, 10.464, 13.128], [10.013, 1.318, 11.296], [3.154, 9.261, 9.034], [6.994, 2.979, 16.679], [1.435, 9.415, 8.113], [3.192, 10.084, 6.224], [8.231, 4.339, 5.572], [2.123, 2.23, 15.062], [5.116, 2.912, 7.998], [6.744, 0.899, 8.787], [8.476, 6.673, 9.96], [7.1, 5.345, 6.254], [7.702, 2.66, 7.299], [7.386, 6.855, 8.757], [2.855, 9.61, 10.554], [7.171, 6.848, 5.573], [0.875, 4.818, 9.724], [4.334, 6.468, 9.504], [4.208, 2.462, 12.384], [7.672, 2.954, 13.652], [2.33, 0.316, 11.581], [8.773, 5.262, 10.886], [7.977, 9.73, 11.767], [1.708, 10.411, 6.856], [7.702, 8.119, 7.791], [9.097, 1.572, 5.483], [2.892, 5.347, 12.058], [6.027, 4.767, 13.703], [4.488, 10.1, 8.453], [6.295, 1.896, 7.596], [8.018, 6.336, 16.357], [4.464, 1.773, 13.83], [5.653, 8.899, 6.279], [4.717, 10.113, 6.844], [10.487, 3.394, 6.786], [1.635, 4.951, 11.139], [9.569, 7.374, 12.723], [3.383, 7.683, 8.934], [4.722, 5.978, 24.516], [3.269, 8.115, 17.989], [10.136, 7.702, 20.466], [6.16, 9.481, 22.99], [9.788, 0.578, 20.464], [3.973, 6.098, 11.038], [9.203, 4.714, 14.993], [6.773, 2.533, 18.795], [1.785, 5.864, 18.082], [0.202, 0.203, 18.716], [5.874, 2.496, 20.846], [8.799, 6.248, 20.125], [2.28, 5.98, 24.465], [0.91, 2.48, 22.985], [9.972, 9.48, 24.516], [5.046, 0.731, 22.698], [3.307, 2.495, 20.322], [7.117, 4.552, 15.491], [8.147, 1.084, 19.381], [10.294, 7.73, 22.702], [1.873, 9.535, 18.259], [5.047, 7.729, 22.703], [5.969, 8.049, 18.604], [10.296, 4.231, 22.7], [9.69, 0.092, 16.877], [2.28, 2.48, 24.458], [7.937, 9.763, 17.305], [8.826, 4.228, 24.093], [6.163, 2.48, 22.995], [9.895, 4.383, 20.308], [9.972, 5.979, 24.516], [7.01, 9.748, 19.137], [8.647, 9.146, 20.154], [5.046, 4.229, 22.702], [2.321, 0.728, 22.503], [5.576, 0.794, 18.811], [0.911, 5.981, 22.99], [2.28, 9.484, 24.463], [3.574, 4.227, 24.091], [7.531, 2.482, 24.472], [7.574, 4.225, 22.509], [3.078, 10.021, 19.812], [4.337, 4.174, 20.461], [3.303, 0.364, 14.976], [7.573, 0.735, 22.509], [10.49, 2.452, 20.835], [7.573, 7.73, 22.508], [4.721, 9.479, 24.514], [3.574, 0.728, 24.088], [5.543, 5.518, 16.222], [6.16, 5.978, 22.992], [8.184, 3.838, 19.337], [3.575, 7.728, 24.092], [7.53, 9.483, 24.463], [5.72, 9.603, 20.867], [2.324, 4.231, 22.504], [0.567, 9.502, 20.973], [8.825, 7.729, 24.092], [9.974, 2.478, 24.513], [10.294, 0.729, 22.698], [9.793, 7.264, 14.345], [8.249, 8.254, 12.407], [4.721, 2.477, 24.517], [3.181, 5.606, 19.511], [5.589, 5.925, 20.858], [4.403, 0.874, 20.504], [7.531, 5.981, 24.465], [0.909, 7.696, 18.88], [0.654, 5.974, 20.98], [2.323, 7.729, 22.508], [0.911, 9.48, 22.988], [8.826, 0.729, 24.093], [5.13, 10.391, 15.621], [5.428, 4.057, 18.807], [3.476, 3.91, 12.634], [6.812, 0.774, 14.434], [6.983, 5.904, 18.887], [2.558, 6.114, 13.428], [3.149, 8.898, 15.175], [2.42, 3.65, 17.165], [10.394, 2.589, 12.133], [0.313, 6.342, 16.448], [4.898, 7.98, 16.45], [0.633, 9.309, 16.449], [0.082, 8.166, 9.757], [1.575, 7.561, 14.996], [0.398, 4.642, 18.688], [4.054, 7.795, 20.34], [3.675, 4.446, 15.242], [2.582, 0.776, 17.03], [2.832, 6.242, 16.253], [10.141, 2.626, 14.384]]}, "structure_after_r2SCAN": {"cell_angstrom": [10.5, 10.5, 30.0], "elements": "Si O O O O O O O O O Si O Si O O Si Si Si O O O O Si O O O O O Si O O Si O O O Si Si O O O O O O O O Si O Si O O Si Si Si O Si Si Si Si O O Si O O Si O O O Si O O Si O O O Hf Hf Hf O O Hf Hf O O O O Hf O O O Hf O O Hf O O O Hf O O Hf Hf Hf O Hf O O O O Hf O Hf O O O Hf Hf O O O O Hf O Hf O Hf O O O O Hf O O O O O O O Hf O O O O Hf Hf O O O La La O O O O O La O Sm Sm O La La O O La", "tags": "10111111100010110000100100100100111111000100100010111111100011001100011121121111111122221112121212122121122122222111212221212212122211211121122211111111111111111111", "positions_angstrom": [[6.753, 3.77, 12.356], [1.604, 3.578, 8.893], [9.106, 1.559, 9.887], [0.913, 0.418, 10.574], [7.406, 4.541, 11.053], [8.25, 9.615, 10.055], [0.298, 2.276, 16.489], [0.818, 6.347, 9.045], [3.392, 1.516, 11.131], [5.848, 6.997, 9.256], [1.526, 3.075, 7.36], [8.261, 9.441, 5.629], [1.914, 2.436, 16.501], [1.726, 1.472, 7.295], [9.352, 5.833, 12.183], [9.527, 6.278, 15.539], [8.939, 3.014, 6.275], [4.393, 4.19, 7.302], [9.164, 0.213, 7.752], [5.529, 4.785, 6.244], [9.26, 0.992, 14.775], [5.599, 0.946, 6.458], [9.341, 0.075, 6.134], [9.367, 0.176, 12.082], [7.541, 5.536, 7.813], [2.897, 3.779, 6.696], [5.712, 2.8, 11.567], [0.413, 10.182, 5.872], [8.28, 0.438, 9.072], [0.366, 7.953, 11.956], [4.138, 5.215, 8.535], [7.196, 8.347, 6.261], [9.811, 4.431, 9.914], [6.75, 10.4, 12.43], [2.171, 10.626, 12.999], [10.118, 1.28, 11.143], [3.161, 9.237, 9.01], [6.99, 3.06, 16.273], [1.435, 9.415, 8.113], [3.192, 10.084, 6.224], [8.231, 4.339, 5.572], [2.249, 2.442, 14.85], [5.116, 2.912, 7.998], [6.744, 0.899, 8.787], [8.513, 6.715, 9.906], [7.1, 5.345, 6.254], [7.702, 2.66, 7.299], [7.386, 6.855, 8.757], [2.86, 9.501, 10.545], [7.171, 6.848, 5.573], [0.874, 4.853, 9.672], [4.333, 6.49, 9.462], [4.263, 2.418, 12.174], [7.79, 3.046, 13.37], [2.326, 0.321, 11.445], [8.781, 5.284, 10.784], [8.029, 9.794, 11.778], [1.708, 10.411, 6.856], [7.702, 8.119, 7.791], [9.097, 1.572, 5.483], [2.912, 5.306, 11.951], [6.042, 4.781, 13.421], [4.488, 10.1, 8.453], [6.295, 1.896, 7.596], [8.088, 6.404, 16.232], [4.529, 1.741, 13.614], [5.653, 8.899, 6.279], [4.717, 10.113, 6.844], [10.487, 3.394, 6.786], [1.602, 4.978, 11.092], [9.54, 7.375, 12.665], [3.414, 7.68, 8.809], [4.982, 6.267, 24.124], [3.304, 8.357, 17.717], [10.206, 7.964, 20.165], [6.421, 9.77, 22.597], [9.889, 0.863, 20.138], [3.951, 6.149, 10.978], [9.302, 4.832, 14.834], [6.902, 2.807, 18.486], [1.898, 6.186, 17.859], [0.311, 0.533, 18.394], [6.089, 2.777, 20.477], [8.922, 6.461, 19.882], [2.541, 6.269, 24.073], [1.171, 2.77, 22.592], [10.233, 9.769, 24.124], [5.306, 1.02, 22.306], [3.504, 2.776, 19.984], [7.196, 4.672, 15.176], [8.278, 1.344, 19.005], [10.555, 8.02, 22.309], [1.939, 9.78, 18.134], [5.308, 8.018, 22.31], [6.108, 8.328, 18.21], [10.557, 4.52, 22.308], [9.855, 0.356, 16.574], [2.541, 2.77, 24.065], [7.965, 10.198, 16.798], [9.087, 4.518, 23.701], [6.424, 2.769, 22.602], [10.039, 4.647, 19.968], [10.233, 6.269, 24.124], [7.117, 10.039, 18.714], [8.783, 9.392, 19.663], [5.307, 4.518, 22.31], [2.582, 1.017, 22.11], [5.695, 1.084, 18.459], [1.172, 6.27, 22.598], [2.541, 9.773, 24.07], [3.835, 4.517, 23.698], [7.792, 2.772, 24.08], [7.835, 4.515, 22.117], [3.272, 10.262, 19.557], [4.502, 4.473, 20.126], [3.36, 0.483, 14.823], [7.834, 1.025, 22.117], [10.616, 2.714, 20.474], [7.834, 8.019, 22.116], [4.982, 9.768, 24.121], [3.835, 1.018, 23.695], [5.66, 5.694, 15.865], [6.421, 6.268, 22.6], [8.364, 4.096, 18.894], [3.836, 8.018, 23.699], [7.791, 9.773, 24.07], [5.955, 9.899, 20.484], [2.585, 4.521, 22.111], [0.73, 9.78, 20.559], [9.086, 8.019, 23.7], [10.235, 2.768, 24.121], [10.555, 1.019, 22.306], [9.677, 7.382, 14.269], [8.257, 8.245, 12.235], [4.982, 2.767, 24.124], [3.355, 5.899, 19.227], [5.781, 6.201, 20.506], [4.574, 1.156, 20.18], [7.792, 6.27, 24.072], [0.932, 7.965, 18.555], [0.838, 6.264, 20.59], [2.584, 8.019, 22.115], [1.172, 9.769, 22.596], [9.087, 1.019, 23.7], [5.12, 10.526, 15.599], [5.587, 4.35, 18.455], [3.51, 3.855, 12.411], [6.934, 0.963, 14.652], [7.15, 6.176, 18.552], [2.593, 6.049, 13.322], [3.337, 9.005, 14.704], [2.586, 3.819, 16.972], [10.627, 2.561, 11.872], [0.4, 6.532, 16.256], [4.927, 8.087, 16.145], [0.798, 9.571, 16.158], [0.091, 8.268, 9.815], [1.598, 7.78, 14.661], [0.556, 4.868, 18.369], [4.284, 8.067, 20.003], [3.755, 4.585, 15.068], [2.655, 0.975, 16.829], [2.926, 6.452, 16.023], [10.34, 2.825, 14.106]]}, "notes_on_the_results": {"known_limit": "Where our DFT code holds a lanthanide's 4f shell in the core, it uses pslibrary's PAW files with an added f projector. That projector was set by agreement with VASP, so a repeat in VASP isn't wholly independent. "}, "run_times": ["melt and quench of 2 cells with the learned potential PET-MAD, 64 runs (164 atoms): 2,258 to 6,462 s each on 4 vCPUs (AMD EPYC, Intel Xeon).", "r²SCAN relaxation in our DFT code, 128 runs (164 atoms): 135 to 974 s each on 16 vCPUs (AMD EPYC, Intel Xeon).", "HSE06 single point in our DFT code, 4 runs (164 atoms): 419 to 680 s each on 16 vCPUs (AMD EPYC, Intel Xeon)."]}